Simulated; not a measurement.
{"formula": "Mn3Si2Te6", "space_group": "P-31c", "property": "electric field gradients and quadrupole couplings", "method": {"name": "r²SCAN+rVV10", "program": "dft", "known_error": "In our tests on 74 crystals, none a known magnet or with a U, 83 quadrupole couplings lay typically 10% from the measured ones, but small ones can be far off, and in four salts with nearly degenerate d orbitals Fe's Mössbauer splittings were mostly 1.6 to 3 times too large."}, "notes": ["The gradients are for atoms at rest. Vzz is the tensor's principal value of largest size. A coupling is the size of eQVzz/h, for the isotope's tabulated quadrupole moment Q (Stone, IAEA, INDC(NDS)-0833, 2021). A site's number counts its element's sites in the structure's order.", "Spin–orbit coupling is left out, which can move the gradients at and beside Te. In our tests it moved some heavy elements' by next to nothing, and Bi's in Bi₂Se₃ by over half.", "The gradients are those of the magnetic state, whose order, uneven filling of the orbitals or slight distortion can give a site a gradient or an asymmetry that the structure's symmetry forbids. Where it makes a site's atoms differ, the largest is given. An NQR line leaves out the hyperfine field of that order, which would split it.", "The remaining notes are on the crystal's structure and ground state.", "Without a U, the gap in r²SCAN+rVV10 of a compound with moments on an open d shell can be several times too narrow.", "With spin–orbit coupling a gap in r²SCAN+rVV10 is usually too narrow, so it needn't be nearer the real one than the gap without.", "r²SCAN+rVV10 can choose the wrong magnetic order, or give one to a crystal that really has none."], "caution": "The crystal's structure or ground state is in some doubt; see the notes after the results.", "structure": {"cell": {"a": 7.026, "c": 14.075}, "sites": [["Mn", "2c", "1/3", "2/3", 0.25], ["Mn", "4f", "1/3", "2/3", 0.0018], ["Si", "4e", 0, 0, 0.0824], ["Te", "12i", 0.0024, 0.347, 0.6281]], "relaxed_in": "r²SCAN+rVV10", "starting_structure": "a calculated one from the Open Quantum Materials Database"}, "values": {"sites": {"Mn1": {"Vzz_1e21_V_per_m2": -0.147, "asymmetry": 0.0, "Vzz_axis": "along c", "isotope": "55Mn", "quadrupole_coupling_size_MHz": 1.18, "highest_NQR_line_MHz": 0.353}, "Mn2": {"Vzz_1e21_V_per_m2": -0.65, "asymmetry": 0.0, "Vzz_axis": "along c", "isotope": "55Mn", "quadrupole_coupling_size_MHz": 5.18, "highest_NQR_line_MHz": 1.55}, "Si": {"Vzz_1e21_V_per_m2": -2.91, "asymmetry": 0.0}, "Te": {"Vzz_1e21_V_per_m2": 39.4, "asymmetry": 0.31}}}, "ground_state": {"method": "r²SCAN+rVV10", "program": "dft", "energy_above_hull_meV_per_atom": 3, "magnetic_order": "ferrimagnetic"}, "notes_on_the_results": {"notes": ["By Löwdin's projections, Mn1's d orbitals hold 5.43 electrons, and dxy + dx²−y² − (dxz + dyz)/2 − dz² is −0.02, with z along the axis of Vzz; Mn2's d orbitals hold 5.38 electrons, and dxy + dx²−y² − (dxz + dyz)/2 − dz² is −0.02, with z along the axis of Vzz. These counts move charge from anions to cations, so they compare only between sites with like neighbours, and to about 0.03 electron. A positive imbalance makes Vzz more positive, but uneven p orbitals, which aren't counted, often outweigh it.", "The remaining notes are on the crystal's structure and ground state.", "In rougher runs, whose k-points may differ, another magnetic order has nearly the lowest one's energy, and a gap in r²SCAN+rVV10 that is about 0.4 eV wider.", "The ground state's band edges weren't searched for again with spin–orbit coupling, so its gap with that may be too wide."]}, "run_times": {"this_property": ["r²SCAN+rVV10 single point with electric field gradients (22 atoms, 108 k-points, spin-polarised): 46 s on 16 vCPUs (AMD EPYC).", "r²SCAN+rVV10 single point (22 atoms, 108 k-points, spin-polarised): 61 s on 16 vCPUs (AMD EPYC).", "Together these used 29 vCPU-minutes."]}}